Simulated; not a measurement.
{"formula": "Sr8As5Cl", "space_group": "I-4", "property": "refractive index and optical absorption", "method": {"name": "r²SCAN+rVV10 by independent particles, moved to HSE06's gap, without excitons, local fields, phonons or spin–orbit coupling", "program": "dft", "known_error": "In our tests on 54 crystals with direct gaps over 1.2 eV, it missed the refractive index measured below the gap by 3% on average, while Abbe numbers were about a quarter too high, and absorption near the edge was often only half the measured."}, "notes": ["The onsets share the error of HSE06's gap. In our tests on 150 semiconductors to which it gave 1 to 4 eV, HSE06 missed the measured gap by 0.3 eV on average, and was up to about 1 eV too narrow in ionic ones.", "The remaining notes are on the crystal's structure and ground state.", "The gap in r²SCAN+rVV10 is typically 20 to 30% too narrow, by our tests."], "caution": "Some of these results are doubtful; see the notes after them.", "structure": {"cell": {"a": 9.406, "c": 9.428}, "sites": [["Sr", "8g", 0.0702, 0.1744, 0.3055], ["Sr", "8g", 0.0713, 0.3116, 0.9307], ["As", "2a", 0, 0, 0], ["As", "8g", 0.1319, 0.2488, 0.6189], ["Cl", "2c", 0, 0.5, 0.25]], "relaxed_in": "r²SCAN+rVV10", "starting_structure": "a calculated one from the Alexandria database"}, "values": {"refractive_index_at_long_wavelengths": 2.72, "electronic_permittivity": 7.37, "refractive_index_at_589_nm": 3.33, "refractive_index_at_589_nm_by_polarisation": {"across c": 3.26, "along c": 3.48}, "birefringence_at_long_wavelengths": 0.054, "birefringence_at_589_nm": 0.215, "abbe_number": null, "onset_of_direct_absorption_at_1_per_μm_eV": 1.99, "onset_above_band_gap_eV": 0.17, "onset_of_direct_absorption_at_10_per_μm_eV": 2.43, "direct_absorption_at_589_nm_per_μm": 2.2, "efficiency_of_an_ideal_solar_cell_0.5_μm_thick_by_direct_absorption_percent": 21.8}, "ground_state": {"method": "r²SCAN+rVV10", "program": "dft", "energy_above_hull_meV_per_atom": 0, "magnetic_order": "none"}, "notes_on_the_results": {"notes": ["Every transition is moved up by 0.23 eV, which makes the least direct gap 1.82 eV, as in HSE06. That is also its band gap.", "The transition across r²SCAN+rVV10's least direct gap, at Γ, is allowed: its Kane energy 2|p|²/m is 1.20 eV, as a mean over polarisations (1.8 across c and 0.00 along c). That is summed over the 2 transitions within about 0.03 eV of the lowest.", "Some polarisation reaches 1 per μm at 1.98 eV, and at 2.19 eV all of them do, a spread of 0.21 eV. By axis, it is first reached at 2.19 eV across c and 1.98 eV along c.", "Up to 9 eV, the mean ε₂, smoothed by 0.1 eV, has peaks of 11 at 3.0 eV and 8.4 at 5.1 eV.", "Light of 589 nm lies above the direct gap, so the index there is the real part of a complex one, which we haven't tested and which can change fast with the wavelength. The mean index rises by 0.6063 from 656 to 486 nm, for an Abbe number of 3.9, which doesn't count, since the crystal absorbs at or near those wavelengths.", "Sunlight (AM1.5G) offers 19.2 mA/cm² above the band gap of 1.82 eV, of which a film 500 nm thick on a mirror, with no reflection at its front, absorbs 15.7. With only the radiative loss of a perfect absorber with that gap, a film's efficiency would be 21.8%.", "Spin–orbit coupling, which is left out, narrows the band gap by 0.07 eV, and may move the onsets by as much."]}, "run_times": {"this_property": ["HSE06 single point with band energies (14 atoms, 3×3×3 k-mesh, bands at 4 k-points): 19 s on 16 vCPUs (AMD EPYC).", "r²SCAN+rVV10 single point with independent-particle optics (14 atoms, 45 k-points, 195 bands, k·p interpolation between the k-points): 1.8 min on 4 vCPUs (Intel Xeon).", "r²SCAN+rVV10 single point with independent-particle optics (14 atoms, 45 k-points, 1 k-point for the optics, 67 empty bands): 76 s on 4 vCPUs (Intel Xeon).", "Together these used 17 vCPU-minutes."]}}